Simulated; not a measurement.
{"defect": "a dangling bond on Si, backed by two Si and one O", "passivant": "NH₂", "place": "0.6 Å into the Si from interface 1, the upper (001) face of Si under SiO₂", "stack": "HfO₂/SiO₂ on Si(001)", "series": ["one dangling bond's passivants (at H102, a dangling bond on Si, backed by two Si and one O) in a stack of HfO₂/SiO₂ on Si(001), by the passivant", "NH₂ on the dangling bonds in a stack of HfO₂/SiO₂ on Si(001)", "NH₂, at the dangling bond that H102 leaves in a stack of HfO₂/SiO₂ on Si(001), and in stacks of the same bonding, by the channel's share of Ge"], "model": "The clean cell has 289 atoms and is 10.9 × 10.9 Å in the plane. It repeats 16 Å of Si, 6 Å of amorphous SiO₂, 10 Å of amorphous HfO₂ and 6 Å of amorphous SiO₂, with no vacuum. The cell is a periodic stack of 16 Å of Si(001), at its own r²SCAN lattice in the plane, and 10 Å of amorphous HfO₂, of about 9.5 g/cm³, with 6 Å of amorphous SiO₂ between them on each side. The channel's two faces have 24 Si–O and 4 Si–H bonds, and 2 Si–Si between their own atoms. The film has just enough oxygen to close every shell. The learned potentials NEP89 and PET-MAD melted the film and cooled it over about 160 ps, with restraints that kept the faces' chosen bonds, the layers and a small dipole, and kept it from crystallising. It was chosen from several such quenches for a clean gap and a weak field in the channel, in r²SCAN. r²SCAN made and undid 24 defects in it, to let it settle, and relaxed its atoms and its period. A real interface has many local structures, and this is only one model.", "method": "Plane-wave PAW DFT in our DFT code, with waves that fade out about a cutoff of 510 eV and end at 561, the one k-point (¼, ¼, ¼) and 0.01 eV of Gaussian smearing. The meta-GGA r²SCAN and the screened hybrid HSE06 each relaxed all the atoms, at a fixed lattice. The learned potential PET-MAD, which knows no charge, relaxed 12 starts of the bare defect and 60 with the passivant, and proposed their forms. Rough neutral single points, and then the relaxed states' orbitals, suggested which charges could be stable with the Fermi level between about -1.6 and 2.7 eV on HSE06's scale below. No charge past ±4 was tried, nor past ±2 in a cell that differs from the clean one only by an O atom or an added H. r²SCAN relaxed the likeliest forms, and any that were built by rule, with the charge +1, 0 or −1 when bare and +2, +1 or 0 with the passivant. In each charge that the passivated one held, it also relaxed any new form among the lowest two that another learned potential found from those forms and 32 or more distortions. For the passivated defect that search had two rounds, whose starts and forms are counted together, repeats included. The second had more and other distortions, and handed up to twice as many forms to r²SCAN. HSE06 relaxed the lowest of them, and further starts. Each charge's lowest state was then solved again with a free spin and a search for lower electronic states. A charge counts only if it stays at the defect, and its periodic images are removed by this study's own solution of Komsa and Pasquarello's model for layered dielectrics. The single points are only of the charges that HSE06 holds. So small a cell can't show a shallow level. A layer's band edges are calculated apart, in the same functional on a k-mesh, and lined up by the potential at its inner atoms. They are the bulk material's, and lack a thin layer's confinement, though a monolayer's are those of the lone sheet. A crystal's have r²SCAN's shift from spin–orbit coupling, which nothing else has, and a glass's lie in the tails of its bands. No energy has vibrations or temperature.", "known_errors": "Against 10 measured activation energies of H₂'s reaction with dangling bonds and of the H's loss, with zero-point terms, HSE06 was 0.35 eV off on average (16% of their size). That missed our marks, but beat predicting no change between like cases. The others' mean misses were: HISS 0.36 eV (17%), r²SCAN 0.39 eV (18%). At the Si and Ge of a channel, its barriers counted from H₂ in the gas were on average 0.33 eV too low (21%), and its energies to free an H atom 0.48 eV too high (18%). Some of the measured barriers count from H₂ dissolved in the oxide, which could move that first error by 0.1 eV (6%) either way. Those are all in Si, SiGe, SiC or SiO₂, and no other material's, passivant's or step's energy was checked. r²SCAN's anharmonic X–H stretches were on average 2.6% from 12 measured ones, some of them on free surfaces. That failed our check, as it did no better between like cases than predicting no change. Against 10 measured levels of dangling bonds at Si and SiC under SiO₂, HSE06 was 0.58 eV off on average (28% of the gap). That failed our check, as it did no better between like cases than predicting no change. On Si its +1/0 levels were on average 0.31 eV too low (28%), and its 0/−1 levels 0.13 eV too high (12%). On SiC those of a C adatom over a second-layer C, which may not be the measured centre, were 2.01 eV too high (62%). Against 46 measured levels of main-group defects in bulk crystals, placed in the middle of such stacks' channels, HSE06 gave a value for 43, and was 0.13 eV off on average (7% of the gap). That missed our marks, but beat predicting no change between like cases. Against 24 measured levels of transition metals placed likewise, HSE06 was 0.18 eV off on average (13% of the gap). That passed our check. Against 9 measured levels in insulators, which are less surely assigned, HSE06 gave a value for 7, and was 0.54 eV off on average (8% of the insulator's calculated gap), mostly too low. That missed our marks, but beat predicting no change between like cases. Against 36 measured valence offsets at insulators, HSE06 was 0.73 eV off on average (36% of their size), mostly too low. That missed our marks, but beat predicting no change between like cases. HSE06's isotropic hyperfine couplings were a median of 22% from 9 measured ones. That missed our marks, but beat predicting no change between like cases. This stack's HSE06 barrier for holes from Si into amorphous SiO₂, as a mean over its interfaces, is 0.61 eV (14%) under the median of 4 laboratories' measurements. This stack's HSE06 barrier for holes from amorphous HfO₂ into amorphous SiO₂, as a mean over its interfaces, is 0.54 eV (53%) under the median of 2 laboratories' measurements. This stack's HSE06 barrier for electrons from the valence edge of Si into amorphous SiO₂, as a mean over its interfaces, is 0.63 eV (15%) under the median of 2 laboratories' measurements. A 4×4 k-mesh moved r²SCAN's formation energies of seven defects by up to 0.03 eV (about 1%) in a stack on Si that is 12 Å wide, and a Si vacancy's by 0.18 eV (about 5%) in one of 11 Å. The search for forms had one round unless the method says two, and it can miss a lower one, above all in a glass. After one round, a harder search put some charge over 0.1 eV lower in r²SCAN in 18 of 70 random defects, by 0.55 eV on average (19% of those formation energies) and up to 1.3. After two, a third round did so in 8 of 50 others, by 0.47 eV on average (23% of those formation energies) and up to 1.0. A state with fewer than two unpaired electrons had our DFT code's light search for lower electronic states, and its standard one lowered none of 180 such states. In 139 defects, VASP's r²SCAN levels on the same structures differed by 0.02 eV on average (0.8% of the first layer's HSE06 gap). In 73 cases drawn at random, a wider search from another seed found a passivated form over 0.1 eV lower in r²SCAN for 21, by up to 3.44 eV (74% of its binding energy). In 69 cases, VASP's r²SCAN binding energy on the same structures differed by 0.03 eV on average (0.5%).", "notes": ["The stack was built round an H atom at this site, so a larger passivant may have less room than one that was there as the insulator grew.", "In each charge the search preferred forms in which the passivant stays as a cap on that atom. One with other bonds can be lower.", "Bare: At a level outside the gap of Si, one of the two charges would in time give its carrier to those bands. It stays at the defect here, since this thin cell's gap is wider or its own atoms hold it.", "With the passivant: Other charges were tried only in r²SCAN, which gave none that HSE06 took up. This cell can't show a shallow level.", "With the passivant: The defect may have further levels in its own layer's wider gap, since a charge whose orbital lies in the bands of Si can't be kept on it here."], "conventions": "Edges, levels and orbitals count from each functional's own valence edge of Si, where that layer comes nearest to the bare defect. A built-in field makes that edge vary with depth, which moves any energy that changes the charge. A binding energy is what it takes to remove the passivant, and a reaction energy is negative where passivation gives energy off. An energy at an edge or at mid-gap has the Fermi level there in Si, and each defect in its lowest held charge. Atoms keep their numbers in the clean stack, added ones follow those, and z runs across the layers. Each near atom is at its periodic image nearest the defect, so a bond may cross the cell's edge. An IAO charge is an atom's charge in our DFT code's intrinsic atomic orbitals.", "band_edges_eV": {"HSE06": {"Si": {"valence": 0.0, "conduction": 1.13}, "amorphous SiO₂": {"valence": -3.96, "conduction": 3.52}, "amorphous HfO₂": {"valence": -3.2, "conduction": 2.36}}, "HISS": {"Si": {"valence": 0.0, "conduction": 1.41}, "amorphous SiO₂": {"valence": -4.45, "conduction": 4.1}, "amorphous HfO₂": {"valence": -3.63, "conduction": 2.73}}, "TASK": {"Si": {"valence": 0.0, "conduction": 1.0}, "amorphous SiO₂": {"valence": -3.73, "conduction": 4.77}, "amorphous HfO₂": {"valence": -2.93, "conduction": 2.39}}, "r²SCAN": {"Si": {"valence": 0.0, "conduction": 0.76}, "amorphous SiO₂": {"valence": -3.36, "conduction": 3.0}, "amorphous HfO₂": {"valence": -2.68, "conduction": 1.77}}, "G₀W₀ from HSE06, in the bulk crystal, on HSE06's scale, with no like correction to the defect's levels": {"known_error": "G₀W₀'s edges aren't shown to be better than the hybrids'. It has no vertex terms or vibrations, its gap of Si is 1.41 eV, or 26% over the 1.12 measured at room temperature, and a start from r²SCAN made seven crystals' gaps 6 to 15% narrower.", "Si": {"valence": -0.55, "conduction": 0.86}}}, "binding_energy_eV": {"against a free NH₂ radical": {"with both in charge 0": {"HSE06": 3.9, "HISS": 4.0, "r²SCAN": 3.97}, "at the valence edge": {"HSE06": 3.5, "HISS": 3.5, "r²SCAN": 3.86}, "at mid-gap": {"HSE06": 3.9, "HISS": 4.0, "r²SCAN": 3.97}, "at the conduction edge": {"HSE06": 3.9, "HISS": 4.0, "r²SCAN": 3.97}}}, "reaction_energy_at_mid-gap_eV": {"exchanging atoms with N₂ molecules and H₂ molecules": {"HSE06": -2.42, "HISS": -2.65, "r²SCAN": -2.49}, "from NH₃, giving off 1/2 H₂": {"HSE06": -1.31, "HISS": -1.42, "r²SCAN": -1.5}}, "effect on the gap of Si": {"bare, it has a deep level in the gap; with the passivant, it is neutral across the gap": ["HSE06", "HISS", "r²SCAN"]}, "lowest_held_charges_as_the_Fermi_level_rises_through_that_gap": {"bare": {"HSE06": ["+1", "0"], "HISS": ["+1", "0"], "TASK": ["+1", "0"], "r²SCAN": ["+1", "0"]}, "passivated": {"HSE06": ["0"], "HISS": ["0"], "r²SCAN": ["0"]}}, "charge_transition_levels_eV": {"bare": {"+1/0": {"HSE06": 0.4, "HISS": 0.5, "TASK": 0.17, "r²SCAN": 0.11}, "0/−1": {"HSE06": 1.35, "HISS": 1.69, "TASK": 1.27, "r²SCAN": 1.07}}, "passivated": "No deep level was found."}, "agreement_of_the_functionals": {"spread_of_the_binding_energy_at_mid-gap": "0.10 eV, or 3% of HSE06's binding energy", "all_give_the_reaction_with_the_elements_one_sign": true, "all_give_one_effect_on_the_gap": true}, "bare_at_mid-gap_in_HSE06": [{"charge": "0", "net_spin_moment_mu_B": 1, "atoms": [{"atom": "Si91", "bonds_angstrom": {"O97": 1.659, "Si81": 2.315, "Si88": 2.324}, "bond_angles_degrees": [107.5, 107.9, 112.8], "iao_charge": 0.52, "iao_charge_in_the_clean_stack": 0.67}], "largest_move_of_a_host_atom_angstrom": {"within 5 Å": 0.06, "beyond": 0.03}, "hirshfeld_spins": {"Si91": 0.55}, "hyperfine_couplings_MHz": [{"atom": "Si91", "isotope": "Si-29", "isotropic": -464.3, "principal_values": [-597.8, -399.1, -396.1]}, {"atom": "Si81", "isotope": "Si-29", "isotropic": -28.8, "principal_values": [-41.5, -23.4, -21.6]}, {"atom": "Si88", "isotope": "Si-29", "isotropic": -28.7, "principal_values": [-41.3, -23.4, -21.5]}, {"atom": "O97", "isotope": "O-17", "isotropic": -25.5, "principal_values": [-38.6, -19.2, -18.5]}], "localised_orbitals": [{"eV": 0.03, "spin": "up", "filling": 1.0, "share_on_the_near_atoms": 0.78, "largest_shares": {"Si91": 0.4, "Si81": 0.08, "Si88": 0.08}}], "included_correction_for_periodic_images_eV": 0.0}], "passivated_in_HSE06": [{"charge": "0", "net_spin_moment_mu_B": 0, "atoms": [{"atom": "N290", "bonds_angstrom": {"H292": 1.005, "H291": 1.007, "Si91": 1.705}, "bond_angles_degrees": [110.4, 118.2, 125.1], "iao_charge": -0.91}, {"atom": "H291", "bonds_angstrom": {"N290": 1.007}, "iao_charge": 0.3}, {"atom": "H292", "bonds_angstrom": {"N290": 1.005}, "iao_charge": 0.3}, {"atom": "Si91", "bonds_angstrom": {"O97": 1.674, "N290": 1.705, "Si81": 2.301, "Si88": 2.32}, "bond_angles_degrees": [99.0, 105.7, 107.2, 108.0, 115.4, 122.0], "iao_charge": 0.95, "iao_charge_in_the_clean_stack": 0.67}], "new_bonds_angstrom": {"Si91–N290": 1.7, "N290–H291": 1.01, "N290–H292": 1.0}, "largest_move_of_a_host_atom_angstrom": {"within 5 Å": 0.09, "beyond": 0.04}, "included_correction_for_periodic_images_eV": 0.0, "near_atoms_angstrom": {"N290": [0.12, 0.15, 0.01], "H291": [0.99, -0.32, 0.2], "H292": [-0.09, 0.81, 0.74], "Si91": [-1.03, -0.64, -0.95], "O97": [-2.13, -1.73, -0.31], "O129": [-1.99, 0.09, 2.04], "O272": [-0.08, -1.88, 2.19], "Si81": [0.39, -1.83, -2.31], "O101": [1.85, -2.49, 0.45], "Si88": [-2.31, 0.97, -2.02], "O103": [1.38, 2.88, 0.76], "O205": [-0.79, 2.39, 2.22], "Si217": [-1.54, -1.33, 2.71], "Si119": [1.43, -2.48, 2.01], "Si175": [-2.25, 1.68, 2.24], "Si92": [2.14, 2.94, -0.74], "Si90": [1.47, -3.32, -0.9], "Si84": [3.1, 1.08, -1.91], "Si275": [0.15, 3.55, 1.58], "O107": [-3.14, 2.26, 1.0], "O106": [3.96, -0.44, 0.76], "O236": [2.68, -1.65, 2.67], "Si94": [-3.26, -2.84, -0.77]}}], "hydrogen's_vibrations_in_r²SCAN": {"charge": "0", "stretches_with_only_that_bond's_atoms_moving_per_cm": [{"bond": "N290–H292", "length_angstrom": 1.006, "with_H": {"harmonic": 3613, "anharmonic_fundamental": 3465}, "with_D": {"harmonic": 2640, "anharmonic_fundamental": 2560}}]}, "charges_tried_and_not_held_with_the_passivant": {"r²SCAN": {"+2": "a hole lay in the stack's own filled states, wholly or in part", "+1": "a hole lay in the stack's own filled states, wholly or in part"}}, "run_times": ["r²SCAN relaxation in our DFT code, 11 runs (288 to 291 atoms): 144 to 412 s each on 16 vCPUs (AMD EPYC).", "search of the defect's forms with the learned potential PET-MAD, 3 runs (288 to 291 atoms): 442 to 763 s each on 16 vCPUs (AMD EPYC).", "r²SCAN single point with a search for lower states in our DFT code, 2 runs (289 to 291 atoms): 184 to 190 s each on 32 vCPUs (AMD EPYC).", "r²SCAN rough single points on the proposed forms in our DFT code, 4 runs (288 to 291 atoms): 39 to 193 s each on 16 vCPUs (AMD EPYC).", "r²SCAN single point with a search for lower states in our DFT code, 3 runs (288 atoms): 22 to 35 s each on one H200.", "HSE06 relaxation in our DFT code, 2 runs (289 to 291 atoms): 356 to 481 s each on 32 vCPUs (AMD EPYC).", "HSE06 single point with a search for lower states in our DFT code (289 atoms): 74 s on one H100.", "HSE06 relaxation in our DFT code, 2 runs (288 atoms): 25 to 31 s each on one H200.", "HSE06 relaxation in our DFT code (288 atoms): 44 s on one H100.", "HSE06 single point with a search for lower states in our DFT code, 3 runs (288 atoms): 68 to 74 s each on one H200.", "HISS single point with a search for lower states in our DFT code, 5 runs (288 to 291 atoms): 100 to 114 s each on one H200.", "TASK single point with a search for lower states in our DFT code, 2 runs (288 atoms): 18 to 39 s each on one H200.", "TASK single point with a search for lower states in our DFT code (289 atoms): 215 s on 32 vCPUs (AMD EPYC).", "TASK single point with a search for lower states in our DFT code (288 atoms): 37 s on one H100.", "relaxations with a learned potential, and not DFT, 2 runs (291 atoms): 8 to 10 s each on one shared H100.", "r²SCAN relaxation in our DFT code, 5 runs (291 atoms): 16 to 41 s each on one H100.", "HSE06 single point with a search for lower states in our DFT code (291 atoms): 1,575 s on 60 vCPUs (Intel Xeon).", "r²SCAN displacements of hydrogen in our DFT code (291 atoms): 401 s on 16 vCPUs (AMD EPYC)."]}